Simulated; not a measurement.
{"formula": "Ba3Pr2UAs6", "space_group": "C2/m", "property": "relaxed structure and formation energy", "method": {"name": "r²SCAN+rVV10", "program": "our DFT code", "known_error": "On compounds of Pa to Cm in our tests, with or without rVV10, it missed over 50 measured formation enthalpies by 0.07 to 0.08 eV per atom and 147 volumes by 2.2% on average. Its competing phases and elements may have used any of our builds. Put on one zero, their energies agreed within 0.13 meV per atom in nine of ten, but about one magnetic run in fifty ended in another state."}, "notes": ["A learned potential took the relaxation's first steps, and DFT finished it. No distortion of lower symmetry was looked for, except any that an order of spins or orbitals brings, so the crystal may be unstable against one.", "The values with spin–orbit coupling rest on a further run, with no atom moved. All the others leave it out. With Pa to Cm we haven't tested the coupling's effect on the formation energy against measurement, and it can differ much between functionals and between programs.", "The hull is built from a list of measured and predicted phases of these elements, in the same method. Most of those were relaxed by a learned potential and then loosely by DFT, which in a few left the potential's cell as it was.", "A label such as Ba1 counts that element's sites, in the structure's order.", "Our list of phases has no other structure of this formula, so none was compared.", "Pr is calculated as trivalent, with its 4f electrons held in the core, so their moment and levels are left out. Its PAW file is pslibrary's, regenerated with an added f projector that was set by agreement with VASP.", "Holding 4f in the core leaves false steps in formation energy from one lanthanide to the next. The energy above the hull mostly cancels these steps. A frozen 4f shell overstates the lanthanides' contraction. In our r²SCAN tests against measured cells, insulators' volumes were typically 2% too large with Pr or Nd and 1 to 2% too small with Dy to Tm, against 0.5% too large with Y, La or Lu.", "Uranium has no stable isotope, so this crystal is radioactive.", "In our tests on compounds of Th, Pa and U, spin–orbit coupling's change in the formation energy was up to 0.08 eV per atom more positive in VASP than in our DFT code.", "With spin–orbit coupling a gap in r²SCAN+rVV10 is usually too narrow, so it needn't be nearer the real one than the gap without.", "Its values with spin–orbit coupling are our DFT code's without it, plus the changes that VASP finds in r²SCAN, since our DFT code can't add it with our PAW files that hold 4f electrons in the core."], "caution": "Some of these results are doubtful; see the notes after them.", "values": {"formation_energy_eV_per_atom": -1.399, "energy_above_hull_meV_per_atom": 44, "band_gap_eV": 0.6, "gap_is_direct": false, "least_direct_gap_eV": 0.62, "density_g_per_cm3": 6.22, "volume_Å3_per_atom": 30.74, "magnetic_order_without_4f_moments": "none", "formation_energy_with_spin_orbit_eV_per_atom": -1.401, "band_gap_with_spin_orbit_eV": 0.49, "least_direct_gap_with_spin_orbit_eV": 0.51, "dimensions_of_bonding": 3, "is_polar": false, "nearest_neighbours_Å": {"U–As": 2.8, "Pr–As": 3.05, "Ba–As": 3.26}, "neighbours": {"Ba1": "6 As (4 at 3.26 and 2 at 3.47 Å) [BaAs₆ octahedron, angles 76 to 104°]", "Ba2": "6 As (2 at 3.26, 2 at 3.29 and 2 at 3.42 Å) [BaAs₆ octahedron, angles 76 to 100°]", "Pr": "6 As at 3.05 Å [PrAs₆ octahedron, angles 79 to 96°]", "U": "6 As (4 at 2.80 and 2 at 2.81 Å) [UAs₆ octahedron]", "As1": "1 U at 2.81 Å, 2 Pr at 3.05 Å and 3 Ba (2 at 3.29 and 1 at 3.47 Å)", "As2": "1 U at 2.80 Å, 2 Pr at 3.05 Å and 3 Ba (2 at 3.26 and 1 at 3.42 Å)"}, "lowest_mixture_of_other_formulas": [{"formula": "PrAs", "space_group": "Fm-3m", "share_of_atoms": 0.333, "formation_energy_eV_per_atom": -1.776, "structure_is_from": "the Materials Project"}, {"formula": "BaUAs2", "space_group": "R-3m", "share_of_atoms": 0.333, "formation_energy_eV_per_atom": -1.247, "structure_is_from": "Alexandria"}, {"formula": "Ba5As4", "space_group": "Cmce", "share_of_atoms": 0.188, "formation_energy_eV_per_atom": -1.375, "structure_is_by_analogy": true}, {"formula": "Ba3As4", "space_group": "Fdd2", "share_of_atoms": 0.146, "formation_energy_eV_per_atom": -1.213, "structure_is_by_analogy": true}], "energy_above_that_mixture_meV_per_atom": 44}, "structure": {"cell": {"a": 7.553, "b": 13.068, "c": 7.887, "beta": 108.61}, "sites": [["Ba", "2a", 0, 0, 0], ["Ba", "4g", 0, 0.3281, 0], ["Pr", "4h", 0, 0.1658, 0.5], ["U", "2d", 0, 0.5, 0.5], ["As", "4i", 0.2633, 0, 0.7112], ["As", "8j", 0.2237, 0.3456, 0.7089]], "relaxed_in": "r²SCAN+rVV10", "before_relaxation": {"source": "a calculated one from the Alexandria database", "space_group": "C2/m", "cell": {"a": 7.624, "b": 13.198, "c": 7.937, "beta": 108.71}, "sites": [["Ba", "2a", 0, 0, 0], ["Ba", "4g", 0, 0.3287, 0], ["Pr", "4h", 0, 0.1659, 0.5], ["U", "2d", 0, 0.5, 0.5], ["As", "4i", 0.2622, 0, 0.709], ["As", "8j", 0.2234, 0.3454, 0.7076]]}}, "notes_on_the_results": {"notes": ["With a gap as narrow as this crystal's, r²SCAN+rVV10 can put the wrong valley lowest, as it does in Ge.", "Through its 6 As, each Ba shares edges with 6 Ba, 4 Pr and 2 U, and corners with 4 Pr and 2 U. Through its 6 As, Pr shares edges with 6 Ba, 3 Pr and 3 U, and corners with 6 Ba. Through its 6 As, U shares edges with 6 Ba and 6 Pr, and corners with 6 Ba.", "The formation energy is relative to bcc Ba, double hcp Pr, α-U and grey As.", "No moments survive from a start with parallel spins.", "The band gap is indirect, from a point near k = (0.15, 1, 0.36) to a point near k = (0.67, 0, −0.33). At their nearest, the two edges' k-points lie 0.16 Å⁻¹ apart. The least direct gap lies at a point near k = (0.16, 1, 0.37). Here k is in the reciprocal axes of the conventional cell.", "In VASP's r²SCAN, the gap with spin–orbit coupling is 0.50 eV, against 0.61 eV without it. Spin–orbit coupling changes the gap by at most a third, and on average narrows the direct gaps by under a third of the least one, so the bands are taken not to be inverted by it. Its band edges weren't searched for again with spin–orbit coupling, so its gap with that may be too wide.", "At its size, the gap in r²SCAN+rVV10 is typically 20 to 40% too narrow, by our tests, and can be under half the real one."]}, "run_times": {"relaxation_and_ground_state": ["The learned potential PET-OMat, first guess at the structure, which DFT may not use (12 atoms): 8 s on 4 vCPUs (AMD EPYC).", "Our DFT code, r²SCAN+rVV10 single point (12 atoms, 3×3×3 k-mesh, spin-polarised): 32 s on 4 vCPUs (Intel Xeon).", "Our DFT code, r²SCAN+rVV10 single point, 2 runs (12 atoms): 7 s (96 k-points) and 19 s (128 k-points) on 16 vCPUs (Intel Xeon).", "Our DFT code, r²SCAN+rVV10 relaxation (12 atoms, 60 k-points, 4 steps): 60 s on 16 vCPUs (Intel Xeon).", "Our DFT code, r²SCAN+rVV10 single point with band energies, 2 runs (12 atoms, 63 k-points): 13 s (bands at 35 k-points) and 25 s (bands at 95 k-points) on 16 vCPUs (Intel Xeon)."]}}